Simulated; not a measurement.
{"formula": "Ta3W13", "space_group": "Amm2", "property": "orbital make-up of the electronic states", "method": {"name": "r²SCAN, with Löwdin's projections of the states", "program": "our DFT code", "known_error": "In our tests on 61 crystals, our DFT code and VASP agreed within 0.05 eV on a centre and 1 point on a share nine times in ten, but another choice of orbitals often changes a share by 10 to 60% of itself, and typically moves a centre by 0.1 eV, or by 0.3 for an early metal's d and 0.7 for a metal's p."}, "notes": ["Our DFT code projects the states on free atoms' orbitals, made orthogonal by Löwdin's method, and our own script averages over energy, so counts and shares are approximate.", "A shell's centre is the mean energy of the middle 80% of its filled states, over all its element's atoms, and its marks are the means around their 10% and 90% points. Its count includes its share of the bonds, so a formally empty shell has one too.", "Energies are from the Fermi level, and states are counted down to −17 eV. A shell may have gaps between its marks, so its centre is a mean and needn't be a level. Weight in a distant band can pull a mark far out, and the centre too.", "Densities of states are of both spins, and are converged to about 5%, except beside narrow peaks and in dips. Those at the Fermi level are averaged over about 0.1 eV, so beside a steep edge they take in its tail.", "The rest of the states lies in shells that aren't named, such as most elements' outer s, or in no orbital, as between the atoms. Most metals' empty p shells aren't projected on, so their neighbours' counts and shares take in part of that weight.", "These states are calculated without spin–orbit coupling, which would split Ta 5d and W 5d."], "values": {"filled_shells": {"Ta 5d": {"electrons_per_atom": 4.0, "centre_eV": -2.57, "lower_mark_eV": -5.0, "upper_mark_eV": -0.9}, "W 5d": {"electrons_per_atom": 4.9, "centre_eV": -2.86, "lower_mark_eV": -5.1, "upper_mark_eV": -1.1}}, "states_at_the_fermi_level_per_eV_per_atom": 0.34, "mean_states_per_eV_per_atom_in_ranges_from_the_fermi_level": {"−1.5 to 0 eV": 0.75, "−0.3 to 0 eV": 0.32, "0 to 0.3 eV": 0.34, "0 to 1.5 eV": 0.5}, "shares_at_the_fermi_level_percent": {"W 5d": 63, "Ta 5d": 16, "the rest": 21}, "states_at_the_fermi_level_per_eV_per_atom_of_its_element": {"Ta 5d": 0.3, "W 5d": 0.26}}, "structure": {"cell": {"a": 6.374, "b": 9.018, "c": 9.025}, "sites": [["Ta", "2a", 0, 0, 0], ["Ta", "4c", 0.2514, 0, 0.2543], ["W", "2a", 0, 0, 0.5055], ["W", "2b", 0.5, 0, 0.0008], ["W", "2b", 0.5, 0, 0.5057], ["W", "4c", 0.2513, 0, 0.7515], ["W", "4d", 0, 0.2479, 0.753], ["W", "4e", 0.5, 0.2476, 0.7531], ["W", "8f", 0.2512, 0.249, 0.5028]], "relaxed_in": "r²SCAN", "starting_structure": "a calculated one from the Alexandria database"}, "ground_state": {"method": "r²SCAN", "program": "our DFT code", "energy_above_hull_meV_per_atom": 11, "magnetic_order": "none"}, "notes_on_the_results": {"notes": ["Within 1.5 eV of the Fermi level the density of states, per eV and atom and averaged over about 0.1 eV, is highest (1.49) at the lower end of that range. Within 1.5 eV of the Fermi level it is lowest (0.31) at −0.10 eV."]}, "run_times": {"this_property": ["Our DFT code, r²SCAN single point with density of states (16 atoms, 6×6×6 k-mesh, 11×11×11 k-mesh for the density of states): 83 s on 16 vCPUs (AMD EPYC)."]}}